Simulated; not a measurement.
{"formula": "ZrB2", "space_group": "P6/mmm", "property": "relaxed structure and ground state", "method": {"name": "optB86b-vdW", "program": "VASP 6.6.1", "in_general": "The crystal is relaxed with density functional theory in VASP, a plane-wave PAW code, using optB86b-vdW, a nonlocal van der Waals functional, with spin. DFT starts from a learned potential's guess (PET-MAD or PET-OMat) where that lies near the starting structure, and from the starting structure too where the guess goes far. A few collinear magnetic orders are tried wherever a moment survives, and the relaxation keeps the starting symmetry unless such an order lowers it. All this is at 0 K, for perfectly ordered crystals, without zero-point energy, spin–orbit coupling or a Hubbard U. VASP gives the energies, forces and stresses, and our own optimiser moves the atoms and the cell, with the stress corrected for the finite cutoff."}, "values": {"volume_Å3_per_atom": 10.24, "density_g_per_cm3": 6.1, "formation_energy_eV_per_atom": -1.059, "band_gap_eV": 0.0, "magnetic_order": "none"}, "structure": {"cell": {"a": 3.166, "c": 3.538}, "sites": [["Zr", "1a", 0, 0, 0], ["B", "2d", "1/3", "2/3", 0.5]], "relaxed_in": "optB86b-vdW", "starting_structure": "a measured one from the Crystallography Open Database", "before_relaxation": {"space_group": "P6/mmm", "cell": {"a": 3.165, "c": 3.52}, "sites": [["Zr", "1a", 0, 0, 0], ["B", "2d", "1/3", "2/3", 0.5]]}}, "measured": ["Measured at an unlisted temperature: a = 3.165 Å and c = 3.520 Å (Inorganic Materials (USSR) 8, 669, 1972; COD 1510856). The relaxed volume is 0.6% larger."], "notes_on_the_results": {"notes": ["Relaxed ZrB₂: space group P6/mmm, 3 atoms in the primitive cell, 10.24 Å³ per atom, 6.10 g/cm³", "Neighbours: Zr has 12 B at 2.54 Å and 8 Zr (6 at 3.17 and 2 at 3.54 Å). B has 3 B at 1.83 Å and 6 Zr at 2.54 Å.", "Formation energy: −1.059 eV per atom, from hcp Zr (space group P6_3/mmc) and α-rhombohedral B (space group R-3m).", "Magnetism: no moments. No lower state came from starting with parallel spins.", "Band gap (optB86b-vdW): none, so it is a metal. Its electrons could fill whole bands, but these overlap the next by at least 1.37 eV. The density of states at the Fermi level, averaged over about 0.1 eV, is 0.09 per eV per atom."]}, "run_times": {"this_calculation": ["VASP, optB86b-vdW single point, 3 runs (3 atoms, light settings): from 9 s (900 k-points) to 14 s (900 k-points, spin-polarised) on 16 vCPUs, summing to 35 s.", "The learned potential PET-OMat, finite-difference Hessian to precondition DFT's relaxation, 2 runs (3 atoms): 11 s each on 4 vCPUs (AMD EPYC).", "VASP, optB86b-vdW relaxation, 2 runs (3 atoms, 3 steps): 38 s (900 k-points) and 62 s (4,335 k-points) on 16 vCPUs.", "VASP, optB86b-vdW single point with band energies (3 atoms, 1,617 k-points, bands at 288 k-points): 30 s on 16 vCPUs (Intel Xeon).", "Together these used 45 vCPU-minutes."]}}